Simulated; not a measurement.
{"formula": "BaH2TeO2F4", "space_group": "Pmn2_1", "property": "refractive index and optical absorption", "method": {"name": "r²SCAN by independent particles, moved to HSE06's gap, without excitons, local fields, phonons or spin–orbit coupling", "program": "dft", "known_error": "In our tests on 54 crystals with direct gaps over 1.2 eV, it missed the refractive index measured below the gap by 3% on average, while Abbe numbers were about a quarter too high, and absorption near the edge was often only half the measured."}, "notes": ["The onsets share the error of HSE06's gap. In our tests on 19 crystals other than halides to which it gave over 6 eV, HSE06 missed the measured gap, mostly an edge of absorption, by 0.65 eV on average, and was usually too narrow.", "Coordinates of k are in the reciprocal axes of the conventional cell.", "The remaining notes are on the crystal's structure and ground state.", "The gap in r²SCAN is typically 20 to 30% too narrow, by our tests.", "With spin–orbit coupling a gap in r²SCAN is usually too narrow, so it needn't be nearer the real one than the gap without."], "caution": "Some of these results are doubtful; see the notes after them.", "values": {"refractive_index_at_long_wavelengths": 1.66, "electronic_permittivity": 2.75, "refractive_index_at_589_nm": 1.68, "refractive_index_at_589_nm_by_polarisation": {"along a": 1.69, "along b": 1.71, "along c": 1.63}, "birefringence_at_long_wavelengths": 0.076, "birefringence_at_589_nm": 0.083, "abbe_number": 45, "onset_of_direct_absorption_at_1_per_μm_eV": 6.45, "onset_above_band_gap_eV": 0.07, "onset_of_direct_absorption_at_10_per_μm_eV": 6.45, "direct_absorption_at_589_nm_per_μm": 0, "efficiency_of_an_ideal_solar_cell_0.5_μm_thick_by_direct_absorption_percent": 0.0}, "structure": {"cell": {"a": 8.236, "b": 7.057, "c": 4.697}, "sites": [["Ba", "2a", 0, -0.1439, 0], ["H", "4b", 0.2075, 0.4564, -0.0607], ["Te", "2a", 0, 0.3604, 0.3103], ["O", "4b", 0.1695, 0.5139, 0.1167], ["F", "2a", 0, 0.2376, -0.0657], ["F", "2a", 0, 0.6922, 0.5092], ["F", "4b", 0.1699, 0.1314, 0.3455]], "relaxed_in": "r²SCAN", "starting_structure": "a calculated one from the Open Quantum Materials Database"}, "ground_state": {"method": "r²SCAN", "program": "dft", "energy_above_hull_meV_per_atom": 38, "magnetic_order": "none"}, "notes_on_the_results": {"notes": ["Every transition is moved up by 0.95 eV, which makes the least direct gap 6.45 eV, as in HSE06. The band gap in HSE06 is 6.38 eV, and without phonons nothing is absorbed between the two.", "The transition across r²SCAN's least direct gap, at the zone-boundary point k = (0.5, 0, 0.5), is allowed: its Kane energy 2|p|²/m is 1.24 eV, as a mean over polarisations (1.5 along a, 0.10 along b and 2.1 along c). Several states lie at each end, and the Kane energy is summed over those at one end.", "Up to 13 eV, the mean ε₂, smoothed, has peaks of 4.0 at 6.6 eV, 3.2 at 8.4 eV, 2.2 at 10.4 eV and 2.3 at 11.4 eV.", "Spin–orbit coupling, which is left out, narrows the least direct gap by 0.23 eV, and may move the onsets by as much.", "The remaining notes are on the crystal's structure and ground state.", "The crystal's relaxation moved far from the starting structure."]}, "run_times": {"this_property": ["HSE06 single point with band energies (20 atoms, 24 k-points, bands at 9 k-points): 38 s on 16 vCPUs (AMD EPYC).", "r²SCAN single point with independent-particle optics, 2 runs (20 atoms, 60 k-points): 32 s (1 k-point for the optics, 51 empty bands) and 14 min (74 empty bands) on 4 vCPUs (AMD EPYC).", "Together these used 67 vCPU-minutes."]}}